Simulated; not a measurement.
{"material": "amorphous SiO₂/largely crystalline HfO₂ with an oxide layer of 50% C and 50% Ta", "family": "dipole layers between amorphous silica and largely crystalline hafnia", "design": {"dopant": "Ta", "codopant": "C", "share": 50}, "added_cations_1e14_per_cm2": {"C": 3.63, "Ta": 3.63}, "method": "Learned potentials made this structure. NEP89 quenched the two films, and PET-MAD relaxed them, and then, with every mass set to 25 u, melted the middle of the stack at 5000 K, held it at 3200 K for 4.5 ps, cooled it to 1400 K in 9 ps and then to 100 K, and relaxed it. r²SCAN at 500 eV (PAW, Γ point, dipole correction) then relaxed it for up to 12 steps, towards 0.12 eV/Å. Atoms tagged 0 stayed where the potentials put them, and those tagged 2 moved as one body. The undoped stacks' and crystalline oxides' values were calculated beforehand in the DFT code, with the same PAW files. A threshold shift is the vacuum step of a blank, which is the same stack with a layer of HfO₂, less this stack's. In trials with C alone, no chain of bonds joined the silica to the hafnia in 12 of 16 cells. The shift of such a cell is that of two separate faces with the oxide between them, and not of a bonded gate stack. About half of the carbon was free CO₂.", "check_against_measurements": "This method missed its check: for six elements, differences between mean shifts were 0.32 V off, where 0.25 was allowed and predicting no change gives 0.44. That supports a large change's direction, and not its size. The other quantities are unchecked.", "limits": "There is no silicon channel, gate metal or fixed charge, and the layer was put at the interface by hand. The potentials have no explicit long-range electrostatics. PET-MAD's energies favour large dipoles more than r²SCAN's do, so it probably exaggerates differences between layers. The slab's free faces can set its gap. The melt's height is fixed by an assumed volume for each oxide, which the added thickness mostly repeats.", "note": "This is one small glass. Its step scatters from glass to glass by 0.6 to 1.2 V, depending on the layer, so only the mean of many is a prediction. A state's shares are as the DFT code divides it among the atoms, and another division would give other shares.", "zero_of_the_shifts": "The blank only adds HfO₂ to HfO₂, which should shift nothing, yet its vacuum step lies 0.26 ± 0.05 V from that of the stack with no layer, for an unknown cause. So the zero of these shifts is unsure by about that much, and those from the blank were mostly more negative than the measured ones.", "threshold_shift_of_all_cells_V": {"mean": -0.28, "standard_error": 0.088, "cells": 122, "mean_from_the_stack_with_no_layer": -0.017}, "r2SCAN": {"vacuum_step_hafnia_less_silica_eV": -2.621, "slab_gap_eV": 3.072, "highest_filled_state_shares": {"Si": 0.0, "O": 0.93, "Hf": 0.01, "Ta": 0.01, "C": 0.04}, "lowest_empty_state_shares": {"Si": 0.0, "O": 0.33, "Hf": 0.09, "Ta": 0.57, "C": 0.0}, "threshold_shift_V": 0.826, "largest_force_left_eV_per_angstrom": 0.208, "dopants": {"C": {"effective_coordination_number": 2.15, "oxygen_bond_angstrom": 1.19, "share_of_its_oxygens_on_Si": 0.0, "share_of_its_oxygens_on_Hf": 0.22}, "Ta": {"effective_coordination_number": 4.93, "oxygen_bond_angstrom": 1.948, "share_of_its_oxygens_on_Si": 0.0, "share_of_its_oxygens_on_Hf": 0.72}}, "Si_O_Si_bridges": 48, "oxygens_on_one_Si": 0, "O_O_bonds": 0}, "structure_from_the_learned_potentials": {"cell_angstrom": [10.5, 10.5, 30.0], "elements": "Si O O Si O O Si O O O O O O O O O O O Si Si O Si O O O O Si Si O O Si O O Si Si O Si O Si Si O O O O Si Si O O O O O O O Si Si O O O Si Si Si O O Si O O O Si O O O Si O O O O Hf O O O O Hf O O O O Hf O O O O O O Hf O Hf O O Hf O O O O Hf Hf Hf Hf Hf O Hf Hf Hf Hf O Hf Hf Hf O Hf O O O O Hf O Hf O O O O O O O O O O Hf O O Hf O Hf O O O O O O O Ta C O O O O C C O O O O O O Ta Ta O Ta O O C", "tags": "00100110100011011001000010011011101100100111100001101101110010010111010111121121111211222212122221221222112121112122112211122111221212221122211211111111111111111111111111", "positions_angstrom": [[9.808, 4.388, 6.043], [6.827, 3.411, 7.837], [9.755, 6.715, 12.176], [0.954, 9.727, 6.49], [6.502, 7.398, 5.494], [4.898, 6.732, 9.915], [2.981, 4.504, 9.209], [2.878, 5.903, 8.399], [8.612, 7.576, 9.815], [0.759, 0.532, 5.504], [5.803, 4.938, 6.046], [9.678, 7.114, 7.498], [6.351, 4.476, 10.131], [4.391, 8.562, 19.072], [9.866, 4.404, 7.658], [3.036, 8.351, 9.236], [9.697, 1.208, 11.952], [4.779, 7.23, 7.331], [6.358, 0.833, 6.478], [8.676, 0.191, 11.195], [8.28, 4.0, 5.648], [10.03, 7.358, 5.935], [0.396, 3.266, 5.55], [7.738, 0.859, 7.377], [5.051, 1.192, 15.51], [0.888, 8.255, 5.809], [6.811, 3.658, 6.24], [9.692, 7.845, 11.025], [2.447, 9.844, 11.29], [4.859, 0.7, 7.194], [10.41, 4.103, 9.177], [3.096, 7.274, 11.685], [6.092, 2.938, 12.227], [3.263, 0.778, 7.629], [5.822, 3.383, 9.08], [3.302, 4.812, 10.784], [3.914, 7.117, 8.674], [10.159, 9.804, 7.512], [5.89, 1.573, 11.348], [6.037, 6.415, 6.689], [4.265, 3.652, 8.656], [0.059, 3.718, 12.248], [5.965, 1.93, 9.763], [1.533, 3.875, 9.023], [4.181, 6.11, 11.251], [0.844, 1.93, 6.355], [7.196, 6.24, 7.848], [6.655, 10.052, 5.497], [10.175, 5.834, 5.368], [8.231, 3.017, 15.789], [9.913, 5.168, 10.292], [2.39, 1.992, 6.918], [0.729, 8.045, 10.505], [2.93, 0.825, 10.85], [7.415, 8.677, 5.891], [9.102, 9.211, 11.686], [10.037, 2.688, 9.904], [3.149, 0.918, 9.237], [9.21, 0.554, 8.024], [8.287, 7.394, 8.266], [0.182, 2.359, 11.366], [6.299, 2.237, 5.634], [8.869, 8.301, 5.247], [2.302, 8.356, 10.705], [10.222, 1.77, 7.555], [7.98, 4.759, 12.16], [7.121, 0.533, 11.597], [6.477, 4.452, 11.746], [7.6, 8.695, 7.534], [8.922, 0.281, 9.585], [2.43, 9.941, 7.158], [9.59, 5.074, 12.057], [6.203, 5.465, 21.047], [6.185, 3.009, 17.389], [7.978, 8.39, 19.036], [6.246, 9.006, 24.742], [7.948, 6.887, 20.589], [6.212, 7.985, 20.767], [2.748, 9.009, 24.744], [7.918, 5.508, 19.12], [9.775, 0.214, 21.045], [0.917, 1.674, 20.643], [0.812, 2.937, 18.919], [4.492, 6.604, 22.739], [1.06, 0.33, 19.085], [9.773, 8.014, 20.735], [4.491, 2.606, 24.316], [9.744, 6.567, 24.7], [0.994, 9.328, 22.93], [2.744, 3.754, 24.753], [6.068, 0.537, 17.902], [6.242, 1.313, 24.686], [1.74, 1.848, 11.302], [2.745, 10.443, 23.21], [0.987, 1.358, 22.73], [6.246, 10.444, 23.213], [4.49, 1.353, 22.73], [3.854, 0.552, 19.031], [9.746, 10.448, 23.216], [9.746, 9.011, 24.748], [9.76, 5.525, 21.005], [4.495, 9.326, 22.924], [7.995, 1.357, 22.734], [4.496, 7.86, 24.32], [4.36, 1.72, 17.316], [9.733, 4.393, 19.224], [0.992, 2.606, 24.32], [2.759, 4.201, 19.286], [6.239, 3.754, 24.743], [1.035, 6.841, 20.628], [8.085, 1.697, 20.621], [9.788, 9.478, 19.354], [7.997, 7.86, 24.321], [6.156, 0.22, 20.94], [6.243, 5.194, 23.219], [2.743, 5.195, 23.226], [4.531, 6.816, 20.592], [4.239, 4.735, 15.202], [0.995, 7.862, 24.325], [9.742, 1.315, 24.691], [4.477, 5.472, 19.052], [2.695, 0.164, 21.122], [4.508, 2.99, 19.16], [9.744, 5.197, 23.227], [7.998, 6.606, 22.738], [6.322, 9.54, 19.293], [9.853, 4.844, 17.2], [8.191, 0.385, 19.052], [7.995, 4.08, 22.933], [7.998, 9.329, 22.928], [2.779, 5.502, 21.072], [2.745, 6.567, 24.696], [5.714, 6.141, 16.307], [2.74, 1.312, 24.681], [0.994, 4.081, 22.938], [6.248, 6.564, 24.691], [6.268, 4.153, 19.217], [9.742, 2.832, 20.853], [4.49, 4.077, 22.928], [7.993, 2.608, 24.32], [9.742, 3.757, 24.752], [4.472, 1.658, 20.663], [2.657, 2.764, 20.787], [0.99, 6.608, 22.742], [0.905, 8.906, 14.315], [1.164, 8.381, 19.08], [6.336, 2.76, 20.747], [5.361, 5.581, 12.253], [8.31, 7.595, 15.818], [7.727, 1.703, 17.191], [5.986, 0.326, 15.154], [2.787, 8.053, 20.919], [8.144, 2.979, 18.897], [9.667, 5.09, 14.047], [2.101, 6.992, 14.842], [9.044, 8.229, 16.42], [4.978, 5.444, 15.739], [9.723, 1.363, 17.215], [5.823, 9.863, 14.466], [7.231, 0.626, 15.666], [2.757, 3.152, 17.446], [0.746, 2.858, 15.586], [4.365, 1.059, 11.593], [1.13, 1.898, 17.184], [2.714, 9.466, 19.568], [2.477, 0.727, 16.773], [9.748, 4.043, 15.52], [9.793, 8.876, 17.055], [1.092, 5.485, 19.149], [1.511, 7.95, 14.562]]}, "structure_after_r2SCAN": {"cell_angstrom": [10.5, 10.5, 30.0], "elements": "Si O O Si O O Si O O O O O O O O O O O Si Si O Si O O O O Si Si O O Si O O Si Si O Si O Si Si O O O O Si Si O O O O O O O Si Si O O O Si Si Si O O Si O O O Si O O O Si O O O O Hf O O O O Hf O O O O Hf O O O O O O Hf O Hf O O Hf O O O O Hf Hf Hf Hf Hf O Hf Hf Hf Hf O Hf Hf Hf O Hf O O O O Hf O Hf O O O O O O O O O O Hf O O Hf O Hf O O O O O O O Ta C O O O O C C O O O O O O Ta Ta O Ta O O C", "tags": "00100110100011011001000010011011101100100111100001101101110010010111010111121121111211222212122221221222112121112122112211122111221212221122211211111111111111111111111111", "positions_angstrom": [[9.808, 4.388, 6.043], [6.827, 3.411, 7.837], [9.749, 6.681, 12.085], [0.954, 9.727, 6.49], [6.502, 7.398, 5.494], [4.887, 6.724, 9.919], [2.991, 4.506, 9.201], [2.878, 5.903, 8.399], [8.61, 7.593, 9.816], [0.759, 0.532, 5.504], [5.803, 4.938, 6.046], [9.678, 7.114, 7.498], [6.34, 4.477, 10.121], [4.762, 8.42, 18.666], [9.866, 4.404, 7.658], [3.038, 8.352, 9.243], [9.663, 1.231, 11.979], [4.779, 7.23, 7.331], [6.358, 0.833, 6.478], [8.656, 0.203, 11.2], [8.28, 4.0, 5.648], [10.03, 7.358, 5.935], [0.396, 3.266, 5.55], [7.738, 0.859, 7.377], [5.676, 0.916, 15.28], [0.888, 8.255, 5.809], [6.811, 3.658, 6.24], [9.69, 7.89, 11.01], [2.447, 9.862, 11.299], [4.859, 0.7, 7.194], [10.448, 4.037, 9.109], [3.082, 7.283, 11.687], [6.1, 2.946, 12.216], [3.263, 0.778, 7.629], [5.82, 3.378, 9.071], [3.286, 4.82, 10.781], [3.914, 7.117, 8.674], [10.159, 9.804, 7.512], [5.875, 1.581, 11.345], [6.037, 6.415, 6.689], [4.265, 3.652, 8.656], [-0.06, 3.755, 12.268], [5.956, 1.931, 9.764], [1.558, 3.837, 9.008], [4.167, 6.118, 11.254], [0.844, 1.93, 6.355], [7.196, 6.24, 7.848], [6.655, 10.052, 5.497], [10.175, 5.834, 5.368], [8.355, 2.771, 15.198], [9.914, 5.153, 10.16], [2.39, 1.992, 6.918], [0.727, 8.081, 10.504], [2.913, 0.845, 10.854], [7.415, 8.677, 5.891], [9.096, 9.229, 11.704], [10.044, 2.684, 9.922], [3.129, 0.935, 9.244], [9.21, 0.554, 8.024], [8.287, 7.394, 8.266], [0.16, 2.363, 11.39], [6.299, 2.237, 5.634], [8.869, 8.301, 5.247], [2.303, 8.377, 10.705], [10.222, 1.77, 7.555], [7.977, 4.781, 12.111], [7.102, 0.534, 11.603], [6.452, 4.461, 11.73], [7.6, 8.695, 7.534], [8.926, 0.295, 9.598], [2.43, 9.941, 7.158], [9.538, 5.096, 11.782], [6.557, 5.286, 20.661], [6.528, 2.972, 17.009], [8.358, 8.128, 18.606], [6.599, 8.807, 24.337], [8.319, 6.671, 20.179], [6.588, 7.8, 20.337], [3.1, 8.81, 24.339], [8.299, 5.249, 18.764], [10.127, -0.012, 20.66], [1.292, 1.426, 20.226], [1.25, 2.712, 18.56], [4.845, 6.404, 22.335], [1.389, 0.033, 18.728], [10.135, 7.79, 20.35], [4.843, 2.407, 23.911], [10.097, 6.368, 24.296], [1.347, 9.129, 22.526], [3.097, 3.555, 24.348], [6.377, 0.562, 17.742], [6.594, 1.114, 24.282], [1.718, 1.87, 11.334], [3.097, 10.244, 22.805], [1.339, 1.159, 22.326], [6.599, 10.245, 22.809], [4.843, 1.154, 22.325], [4.067, 0.404, 18.571], [10.098, 10.248, 22.812], [10.099, 8.812, 24.344], [10.116, 5.305, 20.641], [4.848, 9.127, 22.52], [8.347, 1.158, 22.33], [4.849, 7.661, 23.915], [4.716, 1.599, 16.926], [10.092, 4.099, 18.91], [1.344, 2.406, 23.916], [3.108, 4.012, 18.942], [6.592, 3.555, 24.338], [1.384, 6.628, 20.221], [8.409, 1.433, 20.21], [10.158, 9.241, 18.956], [8.35, 7.661, 23.916], [6.538, -0.011, 20.549], [6.595, 4.995, 22.815], [3.096, 4.996, 22.821], [4.896, 6.659, 20.192], [4.989, 4.144, 14.863], [1.348, 7.663, 23.921], [10.095, 1.116, 24.286], [4.839, 5.3, 18.69], [3.073, -0.063, 20.717], [4.838, 2.802, 18.768], [10.097, 4.998, 22.822], [8.35, 6.407, 22.334], [6.741, 9.348, 18.866], [10.169, 4.335, 16.888], [8.586, 0.11, 18.658], [8.348, 3.881, 22.529], [8.351, 9.13, 22.523], [3.128, 5.306, 20.672], [3.097, 6.368, 24.292], [6.333, 5.755, 15.864], [3.093, 1.113, 24.277], [1.346, 3.882, 22.534], [6.6, 6.365, 24.286], [6.611, 3.959, 18.869], [10.097, 2.578, 20.443], [4.842, 3.878, 22.524], [8.345, 2.409, 23.916], [10.094, 3.558, 24.348], [4.83, 1.425, 20.229], [3.029, 2.54, 20.426], [1.343, 6.409, 22.338], [1.218, 8.04, 14.133], [1.532, 8.103, 18.66], [6.659, 2.54, 20.378], [5.348, 5.581, 12.249], [8.794, 7.887, 15.117], [8.064, 1.672, 16.738], [6.508, -0.107, 15.06], [3.142, 7.85, 20.516], [8.439, 2.72, 18.552], [9.792, 5.316, 14.236], [2.4, 6.08, 14.543], [9.466, 8.431, 15.864], [5.666, 4.947, 15.359], [10.06, 1.499, 16.772], [6.231, 9.387, 14.472], [7.752, 0.1, 15.598], [3.13, 3.155, 17.005], [1.156, 2.838, 14.985], [4.343, 1.095, 11.603], [1.53, 2.007, 16.623], [3.048, 9.26, 19.145], [2.804, 0.75, 16.262], [9.962, 3.818, 15.122], [10.18, 8.974, 16.636], [1.406, 5.248, 18.774], [1.803, 7.053, 14.323]]}, "run_times": ["melt and quench of 2 cells with the learned potential PET-MAD, 64 runs (170 atoms): 2,721 to 7,234 s each on 4 vCPUs (AMD EPYC, Intel Xeon).", "r²SCAN relaxation, 125 runs (170 atoms): 143 to 1,451 s each on 16 vCPUs (AMD EPYC, Intel Xeon).", "HSE06 single point, 4 runs (170 atoms): 526 to 774 s each on 16 vCPUs (AMD EPYC, Intel Xeon)."]}